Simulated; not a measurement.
{"formula": "SrMgPH", "space_group": "R-3m", "property": "Bader charges", "method": {"name": "r²SCAN, with Bader's analysis of the density", "program": "our DFT code", "known_error": "In our tests on over 100 crystals, our DFT code's and VASP's mean charges of an element differed by 0.01 e in the median, and by about 0.3 e at most, in perchlorates, where our DFT code's match a calculation with all the electrons."}, "notes": ["A Bader charge is not an oxidation state: in a salt it's usually smaller, and in an alloy it also counts how the atoms share the space.", "Our own script averages the atoms' charges, and gives any maximum of the density on a bond between two like atoms of a non-metal or metalloid to those atoms.", "The remaining notes are on the crystal's structure and ground state.", "The gap in r²SCAN is typically 20 to 30% too narrow, by our tests."], "structure": {"cell": {"a": 4.267, "c": 31.846}, "sites": [["Sr", "6c", 0, 0, 0.1138], ["Mg", "6c", 0, 0, 0.3039], ["P", "6c", 0, 0, 0.3868], ["H", "6c", 0, 0, 0.1929]], "relaxed_in": "r²SCAN", "starting_structure": "a calculated one, made by putting other elements into a structure from the Materials Project or the Crystallography Open Database and relaxing it with the learned potential PET-OMat"}, "values": {"mean_charges_e": {"Sr": 1.49, "Mg": 1.61, "P": -2.32, "H": -0.77}, "mean_basin_volumes_Å3": {"Sr": 20.1, "Mg": 6.5, "P": 41.1, "H": 16.0}}, "ground_state": {"method": "r²SCAN", "program": "our DFT code", "energy_above_hull_meV_per_atom": 16, "magnetic_order": "none"}, "run_times": {"this_property": ["Our DFT code, r²SCAN single point with Bader charges (8 atoms, 338 k-points): 4 s on 4 vCPUs (AMD EPYC)."]}}